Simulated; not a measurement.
{"formula": "TlCu(BF4)2", "space_group": "R-3", "property": "relaxed structure and formation energy", "method": {"name": "r²SCAN", "program": "our DFT code", "known_error": "On oxides and halides in our tests, it missed measured formation enthalpies by 0.07 eV per atom and volumes by 1% on average. Its competing phases and elements may have used any of our builds. Put on one zero, their energies agreed within 0.13 meV per atom in nine of ten, but about one magnetic run in fifty ended in another state."}, "notes": ["A learned potential took the relaxation's first steps, and DFT finished it. No distortion of lower symmetry was looked for, except any that an order of spins or orbitals brings, so the crystal may be unstable against one.", "The values with spin–orbit coupling rest on a further run, with no atom moved. All the others leave it out. In our tests on six compounds, our DFT code and VASP differed by 0.01 eV per atom on average in the coupling's effect on the formation energy.", "The hull is built from a list of measured and predicted phases of these elements, in the same method. Most of those were relaxed by a learned potential and then loosely by DFT, which in a few left the potential's cell as it was.", "In our tests the cohesive energies of 22 transition metals missed by 0.4 eV per atom on average, and a compound carries its elements' errors in proportion.", "Without spin–orbit coupling, which lowers free atoms of Tl, Pb, Bi and Po, the cohesive energy is too high.", "A label such as F1 counts that element's sites, in the structure's order.", "Our list of phases has no other structure of this formula, so none was compared.", "r²SCAN puts Cu's and Ag's filled d levels too high, so such a compound's gap is typically 1 to 2 eV too narrow, and can close.", "With spin–orbit coupling a gap in r²SCAN is usually too narrow, so it needn't be nearer the real one than the gap without."], "structure": {"cell": {"a": 4.966, "c": 22.756}, "sites": [["Tl", "3a", 0, 0, 0], ["Cu", "3b", 0, 0, 0.5], ["B", "6c", 0, 0, 0.2437], ["F", "6c", 0, 0, 0.3058], ["F", "18f", 0.002, 0.2686, 0.2242]], "relaxed_in": "r²SCAN", "before_relaxation": {"source": "a calculated one from the Alexandria database", "space_group": "R-3", "cell": {"a": 5.079, "c": 23.231}, "sites": [["Tl", "3a", 0, 0, 0], ["Cu", "3b", 0, 0, 0.5], ["B", "6c", 0, 0, 0.2439], ["F", "6c", 0, 0, 0.3054], ["F", "18f", 0.008, 0.2686, 0.2246]]}}, "values": {"formation_energy_eV_per_atom": -2.603, "energy_above_hull_meV_per_atom": 51, "cohesive_energy_eV_per_atom": 4.72, "band_gap_eV": 1.68, "gap_is_direct": true, "least_direct_gap_eV": 1.68, "density_g_per_cm3": 4.53, "volume_Å3_per_atom": 13.5, "magnetic_order": "none", "formation_energy_with_spin_orbit_eV_per_atom": -2.585, "band_gap_with_spin_orbit_eV": 1.46, "least_direct_gap_with_spin_orbit_eV": 1.46, "dimensions_of_bonding": 3, "is_polar": false, "nearest_neighbours_Å": {"B–F": 1.4, "Cu–F": 2.25, "Tl–F": 2.93}, "neighbours": {"Tl": "12 F (6 at 2.93 and 6 at 3.09 Å) [distorted TlF₁₂ cuboctahedron]", "Cu": "6 F at 2.25 Å [CuF₆ octahedron]", "B": "4 F (3 at 1.40 and 1 at 1.41 Å)", "F1": "1 B at 1.41 Å and 3 Tl at 2.93 Å", "F2": "1 B at 1.40 Å, 1 Cu at 2.25 Å (B–F–Cu 132°) and 1 Tl at 3.09 Å"}, "lowest_mixture_of_other_formulas": [{"formula": "TlBF4", "space_group": "Pnma", "share_of_atoms": 0.5, "formation_energy_eV_per_atom": -2.831, "structure_is_from": "the Materials Project"}, {"formula": "Cu(BF4)F", "space_group": "C2/c", "share_of_atoms": 0.292, "formation_energy_eV_per_atom": -2.533, "structure_is_from": "Alexandria"}, {"formula": "BF3", "space_group": "P2_1/c", "share_of_atoms": 0.167, "formation_energy_eV_per_atom": -2.998, "structure_is_from": "the Materials Project"}, {"formula": "Cu", "share_of_atoms": 0.042}], "energy_above_that_mixture_meV_per_atom": 51}, "notes_on_the_results": {"notes": ["Through its 12 F, Tl shares edges with 6 Tl and 6 B, and corners with 6 Cu. Through its 6 F, Cu shares corners with 6 Tl and 6 B. Through its 4 F, B shares edges with 3 Tl, and corners with 3 Cu.", "The formation energy is relative to hcp Tl, fcc Cu, α-rhombohedral B and F₂ molecules.", "No moments survive from a start with parallel spins.", "The band gap is direct, at the zone-boundary point k = (0, 0, 1.5). The valence bands are as high at the zone-boundary point k = (0, 0.5, 1), to within 0.01 eV. Here k is in the reciprocal axes of the conventional cell."]}, "run_times": {"relaxation_and_ground_state": ["The learned potential PET-MAD, first guess at the structure, which DFT may not use (12 atoms): 13 s on 4 vCPUs (Intel Xeon).", "Our DFT code, r²SCAN single point, 2 runs (12 atoms): 8 s (32 k-points) and 13 s (64 k-points, spin-polarised) on 4 vCPUs (Intel Xeon).", "Our DFT code, r²SCAN relaxation (12 atoms, 64 k-points, 8 steps): 22 s on 4 vCPUs (Intel Xeon).", "Our DFT code, r²SCAN relaxation (12 atoms, 256 k-points, 2 steps): 4 s on 16 vCPUs (AMD EPYC).", "Our DFT code, r²SCAN single point with band energies, 2 runs (12 atoms, 64 k-points): 10 s (bands at 31 k-points) and 15 s (bands at 78 k-points) on 4 vCPUs (Intel Xeon).", "Our DFT code, r²SCAN+SOC single point with band energies, 2 runs (12 atoms, 32 k-points): 5 s (with a search for the band edges over many further k-points) and 6 s (bands at 10 k-points) on 16 vCPUs.", "Together these used 9.4 vCPU-minutes."]}}